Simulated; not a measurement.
{"formula": "Y6Ru5Cu", "space_group": "Cmmm", "property": "Bader charges", "method": {"name": "r²SCAN, with Bader's analysis of the density", "program": "our DFT code", "known_error": "In our tests on over 100 crystals, our DFT code's and VASP's mean charges of an element differed by 0.01 e in the median, and by about 0.3 e at most, in perchlorates, where our DFT code's match a calculation with all the electrons."}, "notes": ["Sites are numbered by element in the order of the structure's list, and are given only where an element's atoms differ by 0.05 e or more.", "A Bader charge is not an oxidation state: in a salt it's usually smaller, and in an alloy it also counts how the atoms share the space.", "Our own script averages the atoms' charges, and gives any maximum of the density on a bond between two like atoms of a non-metal or metalloid to those atoms.", "Electrons between the atoms, as in an electride, count as an atom's unless the density has a maximum there."], "values": {"mean_charges_e": {"Y": 1.5, "Ru": -1.6, "Cu": -1.01}, "charges_of_unlike_sites_e": {"Ru1": -1.65, "Ru2": -1.57, "Ru3": -1.62}, "mean_basin_volumes_Å3": {"Y": 14.7, "Ru": 25.5, "Cu": 20.8}}, "structure": {"cell": {"a": 4.819, "b": 14.413, "c": 6.799}, "sites": [["Y", "4k", 0, 0, 0.2451], ["Y", "8n", 0, 0.3313, 0.2476], ["Ru", "2b", 0.5, 0, 0], ["Ru", "4i", 0, 0.1659, 0], ["Ru", "4j", 0, 0.1652, 0.5], ["Cu", "2c", 0.5, 0, 0.5]], "relaxed_in": "r²SCAN", "starting_structure": "a calculated one from the Alexandria database"}, "ground_state": {"method": "r²SCAN", "program": "our DFT code", "energy_above_hull_meV_per_atom": 15, "magnetic_order": "none"}, "run_times": {"this_property": ["Our DFT code, r²SCAN single point with Bader charges (12 atoms, 420 k-points): 16 s on 16 vCPUs (AMD EPYC)."]}}